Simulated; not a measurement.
{"material": "amorphous Si₀.₆La₀.₄O₁.₈ on monolayer WSe₂", "family": "amorphous insulators on monolayer channels", "design": {"channel": "WSe2", "host": "Si", "guest": "La", "share": 0.4, "nitrogen": 0}, "what": "one periodic stack of amorphous Si₀.₆La₀.₄O₁.₈ and monolayer WSe₂, with two interfaces", "formula": "La18W12H8O85Se24Si27", "method": "A stack is periodic, with one perfect trigonal prismatic sheet of 12 formula units between the two faces of a film of the insulator. The film was melted and quenched alone by the learned potential PET-MAD, with every mass set to 25 u, and four hydrogens on each face, which extra anions balance (two H₂O in an oxide). Restraints kept it within 21 Å, the anions apart, and each hydrogen on an anion near its face. That potential, with D3's dispersion, laid the sheet on the film and set the stack's height. Then r²SCAN+rVV10 relaxed its atoms for up to about eight steps at Γ, and r²SCAN at one other k-point lined up the sheet and the film's middle by the potentials at their atoms. The insulator's edges are medians over 6 cells of the glass alone, which PET-MAD quenched and r²SCAN relaxed. They are from PBE0 with 1/ε∞ of exact exchange, in one snapshot of PET-MAD's zero-point and 300 K vibrations. The sheet is cut from the 2H crystal, as r²SCAN+rVV10 relaxes that. Its edges are the free sheet's in HSE06, each moved as spin–orbit coupling moves r²SCAN's. The code is our DFT code, but for the crystal, the spin–orbit shifts and the glass's ε∞, which are VASP's.", "check_against_measurements": {"summary": "This method failed its check, against 20 barriers for holes by photoemission on MoS₂ and WS₂ of one or more layers. A change of insulator was 1.31 eV off (root mean square), where 0.5 was allowed and predicting no change gives 1.28. The values were 1.0 eV off, and the worst, one each of TiO₂ and ZnO, 2.5 eV. Three changes of channel on silica were 0.95 eV off, against 0.57. Six conduction edges by internal photoemission were from 0.4 eV too low to 1.4 eV too high. These figures are from before hydrogen was tethered to the anions in the melt. The channel's gap, which the barrier for electrons subtracts, is unchecked, as are the density, the permittivity and the bonds.", "properties": {}}, "caveats": ["The barriers rest on the dipoles of the film's faces, which the potential and the assumed amount of hydrogen set, and the standard errors leave that out. The potential feels no long-range field, and nothing keeps a film unpolarised. So a stack's barriers are for the film's middle, between faces whose own can differ by 2 eV. An insulator that is grown on a sheet may meet it quite differently, and its screening of the sheet's gap isn't included.", "A stack has a gap if r²SCAN gives it over 0.3 eV at its one k-point. The others are averaged in, and the mean is unsound if they are the majority.", "By our own rule, a cell is partly crystallised if its cations' strongest Bragg peak is over half a perfect crystal's. Glassy ones have 0.15 to 0.4 of it, and some lie between.", "The hybrid's gaps of these glasses can miss those of real films by about 2 eV either way. Silica's is 9.9 eV against a measured 8.9 (Afanas'ev and Stesmans, 2000).", "The quick quench leaves defects in some films, such as molecules of water, or silicon with under four anions."], "against_photoemission": "This very pair wasn't compared. In the check's SiO₂ on multilayer WSe₂, the insulator's conduction edge over the channel's valence edge is 0.41 eV below one group's measured value. This design may miss by another amount.", "this_stack": {"electron_barrier_ev": 2.057, "hole_barrier_ev": 3.534, "r2scan_gap_at_one_k_point_ev": 2.169}, "mean_of_all_stacks": {"electron_barrier_ev": 2.546, "hole_barrier_ev": 3.045, "percent_with_a_gap": 100.0}, "partly_crystallised": false, "strongest_bragg_peak_of_the_cations": 0.196, "closest_pair_across_without_hydrogen": {"atoms": "Se–O", "angstrom": 3.02}, "hydrogens_on_no_anion": 0, "oxygens_with_two_or_more_hydrogens": 0, "silicons_with_under_four_anions": 0, "quench_ps": 14.1, "structure_from_learned_potential": {"lattice_angstrom": [[11.424, 0.0, 0.0], [-5.712, 9.894, 0.0], [0.0, 0.0, 26.372]], "sites_fractional": [["W", 0.1886, 0.6722, 0.0571], ["Se", 0.8559, 0.3388, 0.9939], ["Se", 0.8554, 0.3389, 0.1197], ["W", 0.3551, 0.0049, 0.057], ["Se", 0.0227, 0.6735, 0.994], ["Se", 0.0218, 0.6713, 0.1204], ["W", 0.1884, 0.1711, 0.0574], ["Se", 0.8553, 0.8382, 0.9943], ["Se", 0.8553, 0.8387, 0.1209], ["W", 0.3544, 0.5054, 0.0576], ["Se", 0.0218, 0.1713, 0.994], ["Se", 0.0222, 0.1722, 0.1197], ["W", 0.5216, 0.8387, 0.0574], ["Se", 0.1885, 0.5053, 0.9939], ["Se", 0.1877, 0.5053, 0.1204], ["W", 0.5216, 0.3386, 0.0572], ["Se", 0.1882, 0.0045, 0.9949], ["Se", 0.1889, 0.005, 0.1206], ["W", 0.689, 0.6729, 0.0577], ["Se", 0.354, 0.338, 0.995], ["Se", 0.3551, 0.3386, 0.1203], ["W", 0.8556, 0.0045, 0.0574], ["Se", 0.5217, 0.6723, 0.9949], ["Se", 0.5213, 0.672, 0.1206], ["W", 0.6889, 0.172, 0.0567], ["Se", 0.3557, 0.8386, 0.9941], ["Se", 0.3555, 0.8393, 0.1197], ["W", 0.8561, 0.5064, 0.0568], ["Se", 0.5212, 0.1715, 0.9941], ["Se", 0.5229, 0.1727, 0.1195], ["W", 0.0213, 0.8382, 0.0577], ["Se", 0.6883, 0.5062, 0.9945], ["Se", 0.6889, 0.505, 0.1201], ["W", 0.0225, 0.339, 0.0571], ["Se", 0.6889, 0.0039, 0.9945], ["Se", 0.6892, 0.0065, 0.1201], ["O", 0.8924, 0.045, 0.5722], ["La", 0.8991, 0.2364, 0.8725], ["O", 0.3788, 0.2194, 0.8739], ["O", 0.9933, 0.6349, 0.5625], ["La", 0.7666, 0.0562, 0.5094], ["O", 0.8803, 0.57, 0.6713], ["Si", 0.4655, 0.431, 0.5926], ["Si", 0.2319, 0.7214, 0.2788], ["O", 0.9839, 0.1721, 0.3567], ["O", 0.8138, 0.7023, 0.7372], ["O", 0.4123, 0.5107, 0.3597], ["O", 0.1926, 0.4319, 0.4202], ["O", 0.5076, 0.2893, 0.718], ["O", 0.858, 0.5985, 0.2736], ["La", 0.1752, 0.1721, 0.4158], ["La", 0.5381, 0.8412, 0.356], ["La", 0.6388, 0.743, 0.6735], ["O", 0.7611, 0.1171, 0.7925], ["Si", 0.5895, 0.3436, 0.7702], ["O", 0.6843, 0.1325, 0.8878], ["O", 0.4467, 0.6264, 0.4477], ["O", 0.1251, 0.0322, 0.8755], ["O", 0.1841, 0.8702, 0.5193], ["O", 0.8451, 0.2862, 0.3969], ["O", 0.2967, 0.8151, 0.2296], ["La", 0.9589, 0.4485, 0.6295], ["La", 0.3396, 0.5275, 0.7586], ["O", 0.6413, 0.7702, 0.2938], ["O", 0.568, 0.0725, 0.7255], ["O", 0.4407, 0.9332, 0.5688], ["La", 0.5602, 0.3393, 0.4543], ["O", 0.8685, 0.0073, 0.8753], ["Si", 0.7525, 0.3246, 0.5355], ["O", 0.7284, 0.0221, 0.4051], ["Si", 0.089, 0.7038, 0.5153], ["O", 0.7525, 0.3994, 0.5869], ["Si", 0.421, 0.368, 0.8542], ["O", 0.2049, 0.1104, 0.5114], ["O", 0.6144, 0.187, 0.5196], ["Si", 0.3712, 0.3925, 0.3141], ["La", 0.9604, 0.2121, 0.7342], ["O", 0.2608, 0.392, 0.2771], ["O", 0.7315, 0.2557, 0.306], ["O", 0.3171, 0.9681, 0.8919], ["O", 0.2255, 0.6533, 0.7806], ["Si", 0.9902, 0.6067, 0.2951], ["Si", 0.859, 0.5867, 0.7292], ["O", 0.5008, 0.3631, 0.5457], ["La", 0.0442, 0.3342, 0.2859], ["O", 0.185, 0.5496, 0.6131], ["Si", 0.0434, 0.7927, 0.4141], ["O", 0.6683, 0.7454, 0.3977], ["O", 0.1752, 0.6301, 0.5028], ["O", 0.2024, 0.852, 0.4017], ["O", 0.0652, 0.4529, 0.7201], ["O", 0.36, 0.4837, 0.5785], ["O", 0.5532, 0.7115, 0.7616], ["Si", 0.6412, 0.1135, 0.6688], ["O", 0.3095, 0.2447, 0.3427], ["O", 0.3798, 0.1115, 0.4256], ["O", 0.0943, 0.5683, 0.2604], ["O", 0.0047, 0.6821, 0.4616], ["O", 0.3936, 0.5748, 0.6747], ["O", 0.7423, 0.4543, 0.7576], ["O", 0.9351, 0.2043, 0.2238], ["O", 0.2791, 0.0307, 0.7987], ["O", 0.8004, 0.2164, 0.6744], ["O", 0.0543, 0.1353, 0.6806], ["O", 0.044, 0.9108, 0.7148], ["Si", 0.9079, 0.8642, 0.7477], ["Si", 0.3514, 0.4841, 0.4172], ["O", 0.0546, 0.9283, 0.4442], ["O", 0.6411, 0.8155, 0.4955], ["O", 0.9964, 0.6291, 0.7621], ["La", 0.4957, 0.1989, 0.3062], ["O", 0.5171, 0.4078, 0.8042], ["Si", 0.1051, 0.9545, 0.5041], ["Si", 0.7944, 0.356, 0.3525], ["Si", 0.9349, 0.9368, 0.5874], ["O", 0.5979, 0.557, 0.6171], ["Si", 0.0002, 0.0274, 0.8446], ["O", 0.0825, 0.9845, 0.6152], ["La", 0.4062, 0.1246, 0.5718], ["O", 0.1221, 0.7536, 0.3082], ["O", 0.3914, 0.3052, 0.6332], ["O", 0.0006, 0.4181, 0.8149], ["O", 0.4338, 0.9013, 0.4398], ["Si", 0.6207, 0.6991, 0.4545], ["Si", 0.2749, 0.0604, 0.8575], ["O", 0.9462, 0.4882, 0.3404], ["O", 0.6561, 0.5904, 0.477], ["O", 0.2865, 0.3775, 0.839], ["O", 0.4496, 0.7347, 0.6032], ["Si", 0.3635, 0.9692, 0.4052], ["Si", 0.1112, 0.0361, 0.6737], ["Si", 0.4532, 0.8757, 0.6232], ["O", 0.6865, 0.3957, 0.3751], ["Si", 0.0676, 0.5352, 0.7718], ["O", 0.5959, 0.2263, 0.8025], ["La", 0.2989, 0.8814, 0.7478], ["O", 0.5022, 0.9487, 0.8081], ["O", 0.9395, 0.8917, 0.8078], ["Si", 0.3661, 0.2611, 0.6933], ["Si", 0.8722, 0.1525, 0.3979], ["Si", 0.3319, 0.5748, 0.6197], ["O", 0.5165, 0.4244, 0.2919], ["O", 0.2725, 0.0952, 0.6847], ["O", 0.5016, 0.4941, 0.893], ["O", 0.4383, 0.9949, 0.3504], ["O", 0.8187, 0.8065, 0.6163], ["O", 0.4027, 0.0815, 0.2359], ["O", 0.9287, 0.7349, 0.3734], ["O", 0.5506, 0.1492, 0.6338], ["O", 0.6094, 0.9591, 0.6473], ["La", 0.4059, 0.7686, 0.507], ["Si", 0.6097, 0.0974, 0.7858], ["La", 0.67, 0.8776, 0.8152], ["O", 0.372, 0.3669, 0.4426], ["O", 0.7864, 0.4299, 0.4887], ["O", 0.344, 0.8513, 0.6654], ["La", 0.7742, 0.6093, 0.5569], ["O", 0.9593, 0.875, 0.5337], ["O", 0.3364, 0.7082, 0.3144], ["La", 0.0081, 0.4265, 0.4623], ["O", 0.8808, 0.297, 0.5372], ["O", 0.2955, 0.3227, 0.7266], ["O", 0.8138, 0.9289, 0.7347], ["O", 0.9514, 0.1832, 0.4536], ["O", 0.0494, 0.1705, 0.815], ["La", 0.7169, 0.6256, 0.3305], ["H", 0.5934, 0.7404, 0.262], ["H", 0.3349, 0.9146, 0.2324], ["H", 0.8458, 0.1365, 0.2139], ["H", 0.381, 0.1064, 0.2039], ["H", 0.6053, 0.1244, 0.9041], ["H", 0.3736, 0.9415, 0.8737], ["H", 0.5704, 0.4967, 0.9152], ["H", 0.2022, 0.2915, 0.829]]}, "structure_after_r2scan": {"lattice_angstrom": [[11.424, 0.0, 0.0], [-5.712, 9.894, 0.0], [0.0, 0.0, 26.372]], "sites_fractional": [["W", 0.2149, 0.6809, 0.0682], ["Se", 0.8832, 0.3485, 0.0045], ["Se", 0.8822, 0.3484, 0.1313], ["W", 0.382, 0.0141, 0.0679], ["Se", 0.049, 0.6817, 0.0046], ["Se", 0.0484, 0.6804, 0.1321], ["W", 0.215, 0.1807, 0.0681], ["Se", 0.8823, 0.8476, 0.0046], ["Se", 0.8821, 0.8484, 0.1317], ["W", 0.3813, 0.5138, 0.0687], ["Se", 0.0485, 0.1816, 0.0042], ["Se", 0.0496, 0.1812, 0.1314], ["W", 0.5472, 0.8469, 0.0675], ["Se", 0.216, 0.5146, 0.0049], ["Se", 0.215, 0.5146, 0.1324], ["W", 0.5484, 0.3478, 0.0686], ["Se", 0.2148, 0.0139, 0.0049], ["Se", 0.2154, 0.0144, 0.1313], ["W", 0.7155, 0.6818, 0.0683], ["Se", 0.3812, 0.3469, 0.0056], ["Se", 0.3809, 0.3467, 0.1323], ["W", 0.8829, 0.0148, 0.068], ["Se", 0.5479, 0.6799, 0.0048], ["Se", 0.5484, 0.6817, 0.1316], ["W", 0.7154, 0.182, 0.0676], ["Se", 0.381, 0.8474, 0.0042], ["Se", 0.3819, 0.8479, 0.1312], ["W", 0.8823, 0.5153, 0.068], ["Se", 0.5475, 0.1813, 0.0049], ["Se", 0.5491, 0.1809, 0.1315], ["W", 0.0483, 0.8471, 0.0683], ["Se", 0.7144, 0.5148, 0.0049], ["Se", 0.7158, 0.5149, 0.1318], ["W", 0.0492, 0.3478, 0.0683], ["Se", 0.7156, 0.0146, 0.0046], ["Se", 0.714, 0.0139, 0.1299], ["O", 0.8666, 0.0475, 0.5692], ["La", 0.8832, 0.231, 0.8716], ["O", 0.345, 0.1924, 0.8708], ["O", 0.9885, 0.6476, 0.5604], ["La", 0.7671, 0.0689, 0.4983], ["O", 0.8558, 0.5531, 0.6685], ["Si", 0.4558, 0.4196, 0.5859], ["Si", 0.2521, 0.7026, 0.2904], ["O", 0.9971, 0.1936, 0.3499], ["O", 0.7906, 0.6895, 0.7326], ["O", 0.4156, 0.5021, 0.3494], ["O", 0.2056, 0.4517, 0.4166], ["O", 0.4903, 0.2745, 0.7121], ["O", 0.8812, 0.6349, 0.2818], ["La", 0.1786, 0.1911, 0.4155], ["La", 0.5458, 0.8578, 0.3543], ["La", 0.6164, 0.7312, 0.6683], ["O", 0.7322, 0.101, 0.7928], ["Si", 0.5631, 0.3264, 0.7661], ["O", 0.6909, 0.1892, 0.8966], ["O", 0.4659, 0.6463, 0.4327], ["O", 0.0901, 0.0099, 0.8745], ["O", 0.1729, 0.8905, 0.5206], ["O", 0.8582, 0.3078, 0.3931], ["O", 0.3808, 0.8043, 0.254], ["La", 0.9404, 0.4354, 0.6266], ["La", 0.3175, 0.5077, 0.7532], ["O", 0.6456, 0.7915, 0.2877], ["O", 0.5452, 0.0551, 0.7207], ["O", 0.4188, 0.9157, 0.562], ["La", 0.5717, 0.358, 0.4447], ["O", 0.8385, 0.9912, 0.8715], ["Si", 0.7612, 0.3332, 0.5279], ["O", 0.7442, 0.0426, 0.3977], ["Si", 0.0932, 0.7226, 0.5161], ["O", 0.7461, 0.3971, 0.5799], ["Si", 0.3886, 0.3409, 0.8508], ["O", 0.1832, 0.126, 0.5074], ["O", 0.6312, 0.1883, 0.5125], ["Si", 0.368, 0.3692, 0.3094], ["La", 0.9266, 0.1957, 0.7322], ["O", 0.2436, 0.3437, 0.275], ["O", 0.7862, 0.3062, 0.2985], ["O", 0.2736, 0.9384, 0.8938], ["O", 0.2041, 0.6369, 0.7743], ["Si", 0.0071, 0.6766, 0.3182], ["Si", 0.8342, 0.5718, 0.7262], ["O", 0.5018, 0.3658, 0.5372], ["La", 0.0341, 0.3256, 0.2713], ["O", 0.1634, 0.5234, 0.6083], ["Si", 0.0744, 0.8182, 0.4147], ["O", 0.6907, 0.7536, 0.3872], ["O", 0.1842, 0.6535, 0.5053], ["O", 0.2331, 0.8831, 0.4051], ["O", 0.0381, 0.4362, 0.715], ["O", 0.3482, 0.4709, 0.5723], ["O", 0.529, 0.6958, 0.7571], ["Si", 0.6156, 0.0961, 0.663], ["O", 0.338, 0.2398, 0.3453], ["O", 0.3975, 0.1221, 0.4461], ["O", 0.1465, 0.5576, 0.2662], ["O", 0.0201, 0.7, 0.4588], ["O", 0.3765, 0.5625, 0.669], ["O", 0.7161, 0.4421, 0.7559], ["O", 0.8804, 0.1593, 0.2227], ["O", 0.2432, 0.9985, 0.7983], ["O", 0.775, 0.1997, 0.6692], ["O", 0.0327, 0.1277, 0.6813], ["O", 0.0197, 0.8994, 0.7105], ["Si", 0.8834, 0.8513, 0.7435], ["Si", 0.3617, 0.4987, 0.4073], ["O", 0.0565, 0.9403, 0.44], ["O", 0.6552, 0.8272, 0.4848], ["O", 0.972, 0.6126, 0.7591], ["La", 0.5321, 0.2138, 0.2977], ["O", 0.4849, 0.3841, 0.8005], ["Si", 0.0901, 0.9686, 0.5021], ["Si", 0.8274, 0.3946, 0.3491], ["Si", 0.9085, 0.9379, 0.5824], ["O", 0.5839, 0.5466, 0.6124], ["Si", 0.9704, 0.0089, 0.8415], ["O", 0.052, 0.9801, 0.6118], ["La", 0.4113, 0.1214, 0.5547], ["O", 0.1587, 0.7766, 0.2982], ["O", 0.3815, 0.2886, 0.6241], ["O", 0.9834, 0.4026, 0.8098], ["O", 0.4612, 0.9209, 0.444], ["Si", 0.6379, 0.7124, 0.4441], ["Si", 0.2378, 0.0314, 0.857], ["O", 0.9754, 0.5353, 0.3504], ["O", 0.6639, 0.6004, 0.4696], ["O", 0.2586, 0.3566, 0.8338], ["O", 0.4261, 0.7183, 0.5971], ["Si", 0.394, 0.9985, 0.4141], ["Si", 0.0877, 0.0281, 0.6704], ["Si", 0.4273, 0.8591, 0.6173], ["O", 0.7018, 0.4171, 0.3658], ["Si", 0.0457, 0.5201, 0.7667], ["O", 0.5667, 0.2066, 0.7982], ["La", 0.2724, 0.8633, 0.7427], ["O", 0.4763, 0.9314, 0.8048], ["O", 0.9102, 0.8742, 0.8041], ["Si", 0.3515, 0.2469, 0.6846], ["Si", 0.8876, 0.176, 0.3913], ["Si", 0.3131, 0.5567, 0.6138], ["O", 0.513, 0.4133, 0.2814], ["O", 0.2486, 0.0822, 0.6801], ["O", 0.4668, 0.4635, 0.8912], ["O", 0.4739, 0.0444, 0.3602], ["O", 0.7914, 0.8016, 0.6082], ["O", 0.4127, 0.0477, 0.2425], ["O", 0.9844, 0.7635, 0.3645], ["O", 0.5258, 0.1304, 0.6268], ["O", 0.5826, 0.9404, 0.6426], ["La", 0.4145, 0.7567, 0.5024], ["Si", 0.5822, 0.079, 0.7814], ["La", 0.6449, 0.8585, 0.8117], ["O", 0.3811, 0.3852, 0.4373], ["O", 0.7901, 0.4411, 0.4826], ["O", 0.3176, 0.8308, 0.6598], ["La", 0.7656, 0.6079, 0.5534], ["O", 0.9397, 0.8855, 0.5272], ["O", 0.3248, 0.7026, 0.343], ["La", 0.0244, 0.4505, 0.4576], ["O", 0.8949, 0.3159, 0.5302], ["O", 0.2858, 0.3164, 0.7166], ["O", 0.7894, 0.9161, 0.7302], ["O", 0.9666, 0.2022, 0.4468], ["O", 0.023, 0.1507, 0.8107], ["La", 0.6946, 0.6228, 0.3162], ["H", 0.629, 0.8014, 0.2525], ["H", 0.3892, 0.8943, 0.2477], ["H", 0.7834, 0.105, 0.222], ["H", 0.3207, 0.0211, 0.2333], ["H", 0.6029, 0.18, 0.9004], ["H", 0.313, 0.8949, 0.8747], ["H", 0.5353, 0.4654, 0.9129], ["H", 0.1734, 0.2721, 0.8238]]}, "definitions": "The barrier for holes is the channel's valence edge less the insulator's, and that for electrons is the insulator's conduction edge less the channel's. By our own rule, the glass's valence edge passes over one filled level for every 20 anions, which in oxides usually puts it 0.2 to 0.7 eV under the highest, and with nitrogen can put it further. Its conduction edge passes over up to as many empty levels that are spread over fewer than ten atoms.", "run_times": ["r²SCAN and HSE06 on the channel in our DFT code, 2 runs (3 to 12 atoms): 24 to 45 s each on 16 vCPUs (AMD EPYC, Intel Xeon).", "melt, quench and vibrations of the glass with PET-MAD, 6 runs (112 atoms): 1,949 to 2,708 s each on 4 vCPUs (AMD EPYC).", "r²SCAN relaxation of the glass in our DFT code, 6 runs (112 atoms): 209 to 543 s each on 16 vCPUs (AMD EPYC).", "levels of the glass in our DFT code, once with HSE06 and twice with dielectric-dependent PBE0, 6 runs (112 atoms): 307 to 638 s each on 16 vCPUs (AMD EPYC).", "melt and quench of the film with PET-MAD, 16 runs (138 atoms): 1,611 to 3,012 s each on 4 vCPUs (AMD EPYC).", "relaxation of the sheet on the film with PET-MAD and D3, 16 runs (174 atoms): 402 to 832 s each on 4 vCPUs (AMD EPYC).", "r²SCAN+rVV10 relaxation of the stack in our DFT code, 16 runs (174 atoms): 75 to 143 s each on 16 vCPUs (AMD EPYC, Intel Xeon)."]}